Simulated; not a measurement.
{"material": "amorphous SiO₂/largely crystalline HfO₂ with an oxide layer of 75% Ge and 25% Th", "family": "dipole layers between amorphous silica and largely crystalline hafnia", "design": {"dopant": "Ge", "codopant": "Th", "share": 25}, "added_cations_1e14_per_cm2": {"Ge": 5.44, "Th": 1.81}, "method": "Learned potentials made this structure. NEP89 quenched the two films, and PET-MAD relaxed them, and then, with every mass set to 25 u, melted the middle of the stack at 5000 K, held it at 3200 K for 4.5 ps, cooled it to 1400 K in 9 ps and then to 100 K, and relaxed it. r²SCAN at 500 eV (PAW, Γ point, dipole correction) then relaxed it for up to 12 steps, towards 0.12 eV/Å. Atoms tagged 0 stayed where the potentials put them, and those tagged 2 moved as one body. The undoped stacks' and crystalline oxides' values were calculated beforehand in the DFT code, with the same PAW files. A threshold shift is the vacuum step of a blank, which is the same stack with a layer of HfO₂, less this stack's.", "check_against_measurements": "This method missed its check: for six elements, differences between mean shifts were 0.32 V off, where 0.25 was allowed and predicting no change gives 0.44. That supports a large change's direction, and not its size. The other quantities are unchecked. No measured shift was compared for Ge. No measured shift was compared for Th.", "limits": "There is no silicon channel, gate metal or fixed charge, and the layer was put at the interface by hand. The potentials have no explicit long-range electrostatics. PET-MAD's energies favour large dipoles more than r²SCAN's do, so it probably exaggerates differences between layers. The slab's free faces can set its gap. The melt's height is fixed by an assumed volume for each oxide, which the added thickness mostly repeats.", "note": "This is one small glass. Its step scatters from glass to glass by 0.6 to 1.2 V, depending on the layer, so only the mean of many is a prediction. A state's shares are as the DFT code divides it among the atoms, and another division would give other shares.", "zero_of_the_shifts": "The blank only adds HfO₂ to HfO₂, which should shift nothing, yet its vacuum step lies 0.26 ± 0.05 V from that of the stack with no layer, for an unknown cause. So the zero of these shifts is unsure by about that much, and those from the blank were mostly more negative than the measured ones. This layer's mean shift is negative from the blank and positive from the stack with no layer, so the calculation doesn't show which way it moves a threshold.", "threshold_shift_of_all_cells_V": {"mean": -0.106, "standard_error": 0.07, "cells": 124, "mean_from_the_stack_with_no_layer": 0.166}, "r2SCAN": {"vacuum_step_hafnia_less_silica_eV": -1.449, "slab_gap_eV": 3.94, "highest_filled_state_shares": {"Si": 0.0, "O": 0.95, "Hf": 0.05, "Ge": 0.0, "Th": 0.0}, "lowest_empty_state_shares": {"Si": 0.03, "O": 0.56, "Hf": 0.12, "Ge": 0.23, "Th": 0.06}, "threshold_shift_V": -0.346, "largest_force_left_eV_per_angstrom": 0.1, "dopants": {"Ge": {"effective_coordination_number": 4.01, "oxygen_bond_angstrom": 1.764, "share_of_its_oxygens_on_Si": 0.36, "share_of_its_oxygens_on_Hf": 0.59}, "Th": {"effective_coordination_number": 4.77, "oxygen_bond_angstrom": 2.294, "share_of_its_oxygens_on_Si": 0.09, "share_of_its_oxygens_on_Hf": 0.91}}, "Si_O_Si_bridges": 43, "oxygens_on_one_Si": 10, "O_O_bonds": 0}, "structure_from_the_learned_potentials": {"cell_angstrom": [10.5, 10.5, 29.0], "elements": "Si O O Si O O Si O O O O O O O O O O O Si Si O Si O O O O Si Si O O Si O O Si Si O Si O Si Si O O O O Si Si O O O O O O O Si Si O O O Si Si Si O O Si O O O Si O O O Si O O O O Hf O O O O Hf O O O O Hf O O O O O O Hf O Hf O O Hf O O O O Hf Hf Hf Hf Hf O Hf Hf Hf Hf O Hf Hf Hf O Hf O O O O Hf O Hf O O O O O O O O O O Hf O O Hf O Hf O O O O O O O O O Ge O Ge Ge O O O Ge O Ge Ge O Th O O Th O", "tags": "001001101000110110010000100110111011001001111000011011011100100101110101111211211112112222121222212212221121211121221122111221112212122211222112111111111111111111111111", "positions_angstrom": [[9.808, 4.388, 6.165], [6.827, 3.411, 7.959], [9.84, 7.026, 12.192], [0.954, 9.727, 6.613], [6.502, 7.398, 5.617], [4.921, 6.889, 10.05], [3.009, 4.522, 9.396], [2.878, 5.903, 8.521], [8.628, 7.569, 9.916], [0.759, 0.532, 5.627], [5.803, 4.938, 6.169], [9.678, 7.114, 7.621], [5.168, 5.2, 12.532], [4.416, 0.91, 11.643], [9.866, 4.404, 7.78], [3.051, 8.404, 9.295], [9.894, 1.236, 12.042], [4.779, 7.23, 7.454], [6.358, 0.833, 6.601], [8.723, 0.375, 11.348], [8.28, 4.0, 5.771], [10.03, 7.358, 6.057], [0.396, 3.266, 5.672], [7.738, 0.859, 7.499], [6.377, 4.272, 10.413], [0.888, 8.255, 5.931], [6.811, 3.658, 6.363], [10.028, 7.084, 10.585], [2.16, 10.064, 11.203], [4.859, 0.7, 7.317], [0.091, 4.252, 9.243], [3.066, 6.152, 13.747], [5.068, 8.262, 12.78], [3.263, 0.778, 7.751], [5.837, 3.296, 9.237], [3.064, 4.839, 11.027], [3.914, 7.117, 8.797], [10.159, 9.804, 7.635], [5.858, 0.635, 10.884], [6.037, 6.415, 6.812], [4.265, 3.652, 8.778], [3.348, 3.536, 13.319], [5.896, 1.735, 9.695], [1.628, 3.795, 9.024], [3.606, 4.936, 12.584], [0.844, 1.93, 6.478], [7.196, 6.24, 7.971], [6.655, 10.052, 5.62], [10.175, 5.834, 5.491], [1.901, 2.071, 11.353], [10.494, 5.685, 9.984], [2.39, 1.992, 7.041], [0.59, 8.232, 10.196], [2.943, 0.93, 10.906], [7.415, 8.677, 6.014], [8.771, 9.399, 12.01], [10.131, 3.242, 10.462], [3.212, 0.993, 9.33], [9.21, 0.554, 8.146], [8.287, 7.394, 8.389], [0.357, 2.489, 11.721], [6.299, 2.237, 5.756], [8.869, 8.301, 5.37], [2.096, 8.588, 10.59], [10.222, 1.77, 7.677], [6.986, 6.739, 11.585], [5.942, 9.53, 10.46], [6.611, 5.142, 11.783], [7.6, 8.695, 7.656], [8.984, 0.382, 9.742], [2.43, 9.941, 7.281], [9.5, 8.378, 13.032], [3.195, 9.209, 14.486], [4.039, 9.98, 17.741], [5.979, 4.993, 20.04], [6.04, 8.72, 23.619], [1.7, 6.088, 15.689], [2.689, 7.518, 19.384], [2.542, 8.722, 23.621], [6.805, 0.748, 17.416], [9.441, 1.408, 18.01], [8.55, 1.292, 16.196], [8.389, 7.9, 14.184], [4.286, 6.317, 21.617], [0.421, 7.932, 18.51], [2.551, 7.654, 11.824], [4.285, 2.319, 23.193], [9.538, 6.281, 23.578], [0.788, 9.042, 21.808], [2.538, 3.468, 23.63], [1.79, 2.4, 18.645], [6.036, 1.026, 23.564], [2.068, 3.884, 15.639], [2.539, 10.157, 22.087], [0.781, 1.071, 21.608], [6.04, 10.157, 22.091], [4.284, 1.066, 21.607], [9.562, 5.401, 19.827], [9.54, 10.161, 22.094], [9.54, 8.724, 23.626], [4.358, 4.965, 17.88], [4.289, 9.04, 21.802], [7.789, 1.07, 21.612], [4.29, 7.573, 23.197], [0.694, 0.796, 19.029], [7.8, 0.822, 19.321], [0.786, 2.319, 23.198], [2.954, 3.477, 17.51], [6.033, 3.468, 23.62], [0.924, 6.106, 19.427], [7.715, 6.22, 19.267], [1.125, 10.076, 15.127], [7.791, 7.573, 23.198], [5.791, 7.16, 18.722], [6.037, 4.908, 22.097], [2.537, 4.908, 22.103], [4.193, 6.23, 19.559], [1.296, 10.313, 17.326], [0.789, 7.575, 23.203], [9.536, 1.028, 23.568], [4.076, 2.14, 16.461], [2.472, 10.395, 19.879], [6.004, 10.426, 19.951], [9.538, 4.911, 22.104], [7.792, 6.319, 21.616], [2.421, 8.603, 17.698], [7.279, 2.684, 19.384], [8.276, 8.151, 19.247], [7.789, 3.793, 21.811], [7.792, 9.042, 21.805], [2.553, 4.993, 19.997], [2.539, 6.28, 23.574], [8.181, 3.072, 15.621], [2.534, 1.026, 23.559], [0.788, 3.794, 21.816], [6.042, 6.277, 23.568], [5.523, 6.537, 16.758], [3.606, 7.189, 16.664], [4.284, 3.79, 21.806], [7.787, 2.322, 23.198], [9.536, 3.47, 23.63], [4.27, 0.714, 19.439], [1.504, 5.399, 17.593], [0.784, 6.322, 21.62], [10.499, 5.792, 14.935], [9.564, 10.469, 19.997], [8.927, 9.292, 16.602], [6.908, 4.863, 17.725], [7.244, 0.087, 14.897], [1.314, 8.076, 16.037], [0.311, 9.013, 13.665], [3.428, 7.95, 13.313], [10.138, 0.808, 15.182], [1.989, 2.852, 14.188], [5.764, 7.924, 11.196], [6.328, 5.829, 15.171], [2.291, 1.174, 14.515], [7.226, 0.924, 11.71], [6.034, 3.708, 18.745], [4.584, 2.662, 18.938], [7.638, 8.942, 15.378], [9.292, 8.076, 17.832], [0.577, 3.266, 13.163], [5.004, 0.309, 15.878], [8.61, 6.557, 17.272], [7.752, 4.557, 12.725], [8.37, 5.088, 14.833], [6.111, 8.472, 16.072]]}, "structure_after_r2SCAN": {"cell_angstrom": [10.5, 10.5, 29.0], "elements": "Si O O Si O O Si O O O O O O O O O O O Si Si O Si O O O O Si Si O O Si O O Si Si O Si O Si Si O O O O Si Si O O O O O O O Si Si O O O Si Si Si O O Si O O O Si O O O Si O O O O Hf O O O O Hf O O O O Hf O O O O O O Hf O Hf O O Hf O O O O Hf Hf Hf Hf Hf O Hf Hf Hf Hf O Hf Hf Hf O Hf O O O O Hf O Hf O O O O O O O O O O Hf O O Hf O Hf O O O O O O O O O Ge O Ge Ge O O O Ge O Ge Ge O Th O O Th O", "tags": "001001101000110110010000100110111011001001111000011011011100100101110101111211211112112222121222212212221121211121221122111221112212122211222112111111111111111111111111", "positions_angstrom": [[9.808, 4.388, 6.165], [6.827, 3.411, 7.959], [9.806, 6.91, 12.123], [0.954, 9.727, 6.613], [6.502, 7.398, 5.617], [4.911, 6.864, 10.041], [2.989, 4.5, 9.357], [2.878, 5.903, 8.521], [8.623, 7.5, 9.913], [0.759, 0.532, 5.627], [5.803, 4.938, 6.169], [9.678, 7.114, 7.621], [5.111, 5.139, 12.432], [4.398, 0.889, 11.637], [9.866, 4.404, 7.78], [3.047, 8.398, 9.284], [9.862, 1.143, 11.985], [4.779, 7.23, 7.454], [6.358, 0.833, 6.601], [8.671, 0.289, 11.327], [8.28, 4.0, 5.771], [10.03, 7.358, 6.057], [0.396, 3.266, 5.672], [7.738, 0.859, 7.499], [6.392, 4.267, 10.374], [0.888, 8.255, 5.931], [6.811, 3.658, 6.363], [10.041, 7.022, 10.54], [2.186, 9.987, 11.224], [4.859, 0.7, 7.317], [0.1, 4.209, 9.217], [2.992, 5.991, 13.666], [4.987, 8.195, 12.748], [3.263, 0.778, 7.751], [5.831, 3.286, 9.228], [2.996, 4.763, 10.985], [3.914, 7.117, 8.797], [10.159, 9.804, 7.635], [5.834, 0.613, 10.866], [6.037, 6.415, 6.812], [4.265, 3.652, 8.778], [3.347, 3.378, 13.221], [5.875, 1.725, 9.69], [1.628, 3.752, 8.961], [3.571, 4.804, 12.519], [0.844, 1.93, 6.478], [7.196, 6.24, 7.971], [6.655, 10.052, 5.62], [10.175, 5.834, 5.491], [1.849, 1.99, 11.276], [10.557, 5.638, 9.957], [2.39, 1.992, 7.041], [0.565, 8.209, 10.156], [2.928, 0.866, 10.897], [7.415, 8.677, 6.014], [8.666, 9.301, 11.964], [10.099, 3.174, 10.388], [3.219, 0.943, 9.33], [9.21, 0.554, 8.146], [8.287, 7.394, 8.389], [0.304, 2.402, 11.642], [6.299, 2.237, 5.756], [8.869, 8.301, 5.37], [2.072, 8.534, 10.569], [10.222, 1.77, 7.677], [6.957, 6.715, 11.586], [5.902, 9.505, 10.453], [6.588, 5.114, 11.758], [7.6, 8.695, 7.656], [8.938, 0.321, 9.722], [2.43, 9.941, 7.281], [9.376, 8.227, 12.956], [3.105, 9.026, 14.429], [3.778, 9.743, 17.456], [5.688, 4.626, 19.756], [5.729, 8.287, 23.317], [1.529, 5.87, 15.525], [2.378, 7.159, 19.22], [2.231, 8.289, 23.318], [6.564, 0.468, 17.149], [9.19, 1.169, 17.834], [8.353, 1.039, 15.986], [8.264, 7.701, 14.07], [3.975, 5.884, 21.314], [0.148, 7.584, 18.276], [2.488, 7.532, 11.763], [3.974, 1.886, 22.89], [9.227, 5.848, 23.275], [0.477, 8.608, 21.505], [2.227, 3.035, 23.328], [1.628, 1.989, 18.499], [5.725, 0.593, 23.261], [1.924, 3.661, 15.475], [2.228, 9.724, 21.785], [0.47, 0.638, 21.305], [5.729, 9.724, 21.788], [3.973, 0.633, 21.305], [9.286, 4.994, 19.533], [9.229, 9.728, 21.791], [9.229, 8.291, 23.323], [4.182, 4.618, 17.602], [3.978, 8.606, 21.499], [7.478, 0.637, 21.309], [3.979, 7.14, 22.895], [0.383, 0.48, 18.847], [7.49, 0.494, 19.04], [0.475, 1.886, 22.895], [2.694, 3.201, 17.374], [5.722, 3.035, 23.318], [0.642, 5.76, 19.167], [7.447, 5.842, 19.043], [1.001, 9.909, 15.011], [7.48, 7.14, 22.896], [5.553, 6.831, 18.538], [5.726, 4.475, 21.794], [2.226, 4.475, 21.801], [3.905, 5.897, 19.262], [1.01, 10.038, 17.157], [0.478, 7.142, 22.9], [9.225, 0.596, 23.266], [3.842, 1.914, 16.276], [2.181, 9.933, 19.575], [5.675, 10.108, 19.645], [9.227, 4.478, 21.802], [7.481, 5.886, 21.313], [2.193, 8.368, 17.594], [6.99, 2.366, 19.091], [8.023, 7.748, 19.085], [7.478, 3.36, 21.508], [7.482, 8.609, 21.503], [2.288, 4.593, 19.681], [2.228, 5.847, 23.271], [7.948, 2.79, 15.422], [2.223, 0.593, 23.256], [0.477, 3.362, 21.513], [5.731, 5.844, 23.266], [5.323, 6.295, 16.55], [3.398, 6.896, 16.634], [3.973, 3.357, 21.503], [7.476, 1.889, 22.895], [9.225, 3.037, 23.327], [3.941, 0.415, 19.161], [1.264, 5.062, 17.378], [0.473, 5.889, 21.317], [10.332, 5.609, 14.793], [9.237, 10.046, 19.694], [8.649, 9.068, 16.491], [6.693, 4.559, 17.448], [7.076, -0.166, 14.658], [1.195, 7.857, 15.868], [0.194, 8.865, 13.564], [3.361, 7.782, 13.252], [10.004, 0.617, 15.048], [1.953, 2.668, 14.027], [5.745, 7.895, 11.186], [6.112, 5.638, 14.943], [2.183, 0.97, 14.29], [7.196, 0.885, 11.702], [5.755, 3.392, 18.425], [4.314, 2.358, 18.733], [7.417, 8.708, 15.218], [9.016, 7.8, 17.664], [0.545, 3.178, 13.062], [4.786, 0.104, 15.61], [8.301, 6.331, 16.994], [7.71, 4.496, 12.692], [8.188, 4.888, 14.848], [5.891, 8.231, 15.887]]}, "run_times": ["melt and quench of 2 cells with the learned potential PET-MAD, 64 runs (168 atoms): 2,076 to 5,942 s each on 4 vCPUs (AMD EPYC, Intel Xeon).", "r²SCAN relaxation, 127 runs (168 atoms): 163 to 1,431 s each on 16 vCPUs (AMD EPYC, Intel Xeon).", "HSE06 single point, 4 runs (168 atoms): 518 to 877 s each on 16 vCPUs (AMD EPYC, Intel Xeon)."]}